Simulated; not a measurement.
{"material": "amorphous In₅₄Sn₄₆ oxide", "family": "amorphous oxide semiconductors", "design": {"base": "Sn", "second": "In", "second_percent": 54, "third": null, "third_percent": 0, "fourth": null, "fourth_percent": 0}, "nominal_atomic_percent": {"In": 19.78, "O": 63.37, "Sn": 16.85}, "method": "One cell of this glass, which learned potentials quenched from the melt and DFT then relaxed. One cell's values scatter about the glass's. Springs kept the hot anions from pairing. So fast a quench leaves more disorder than a real glass has, and the composition may really crystallise or unmix. VASP then calculated the cells in r²SCAN+rVV10 at one k-point, without spin. A learned potential proposes how the ions follow a strain or a field, and directions in which it slides are pinned. That can leave one cell's modulus a fifth too high. The moduli are Voigt's averages, an upper bound. Neighbours are counted within 1.32 times the cation's usual distance to its three nearest anions, and their means are over the cations. The mean bond length averages each kind of bond's median. The formation energy is from the elements' crystals and molecules, with no correction. The electrons' responses are plain r²SCAN's. The spectrum is of independent electrons on a finer mesh, with the empty bands raised by HSE06's shift. Tauc's line is fitted where α is 30,000 to 200,000 per cm, and no gap is given where it ends well below the cells' lowest transitions. The index is at 633 nm, from ε∞ in a finite field, with that spectrum's dispersion.", "check_against_measurements": {"summary": "Against measurements on dense films and bulk glasses of oxides and oxynitrides, this method's mean error, and its root-mean-square error in a change, were: density 1% low and 5% (45 cases); Young's modulus 18% low and 21% (29 cases); index 1% high and 3% (34 cases); dielectric constant κ 3% low and 37% (76 cases); Tauc gap 13% low and 23% (31 cases, and 1 with no value). Over amorphous materials of all sorts, they were 1% high and 2% for 50 bond lengths, and 1% high and 13% for 53 coordination numbers. No formation energy or thermal conductivity was compared.", "properties": {"density": {"bar": "met", "least_change_taken_as_resolved": "12%"}, "Young's modulus": {"bar": "missed, with an error in a change of 21% (23% among films), against a bar of 11% and 64% for predicting no change", "least_change_taken_as_resolved": "26%"}, "refractive index": {"bar": "missed, with an error in a change of 4.1% among films, against a bar of 3.5% and 19% for predicting no change", "least_change_taken_as_resolved": "7%"}, "dielectric constant κ": {"bar": "missed, with an error in a change of 37% (45% among films), against a bar of 15% and 90% for predicting no change", "least_change_taken_as_resolved": "57%"}, "mean bond length": {"bar": "missed, with an error in a change of 2.7% among films, against a bar of 2% and 22% for predicting no change", "least_change_taken_as_resolved": "4%"}, "mean coordination number": {"bar": "missed, with an error in a change of 13% (15% among films), against a bar of 10% and 69% for predicting no change", "least_change_taken_as_resolved": "17%"}}}, "atoms_in_the_cell": {"In": 20, "O": 64, "Sn": 17}, "density_g_per_cm3": 6.762, "youngs_modulus_gpa": 99.844, "mean_coordination": 5.811, "mean_bond_length_angstrom": 2.119, "formation_energy_ev_per_atom": -1.789, "bulk_modulus_gpa": 117.949, "shear_modulus_gpa": 36.736, "failures": [], "structure_from_the_learned_potential": {"cubic_cell_side_angstrom": 10.964, "positions_angstrom": {"In": [[2.712, 4.006, 4.32], [1.333, 1.195, 4.579], [7.102, 4.566, 8.184], [10.628, 9.372, 3.63], [6.382, 3.354, 4.67], [10.241, 10.404, 10.298], [5.184, 7.097, 10.475], [7.065, 2.048, 1.412], [7.675, 9.547, 1.406], [9.363, 1.637, 3.903], [10.954, 7.43, 0.574], [10.625, 5.323, 3.206], [2.232, 9.424, 8.641], [2.285, 10.172, 0.797], [3.885, 1.328, 6.427], [1.579, 1.833, 9.385], [8.37, 7.537, 8.966], [10.953, 4.901, 9.21], [3.347, 4.569, 8.218], [3.859, 9.218, 5.267]], "O": [[5.259, 2.574, 0.321], [10.242, 3.413, 2.425], [0.793, 0.669, 0.256], [9.246, 3.894, 8.414], [5.657, 9.885, 4.203], [1.182, 5.255, 4.631], [6.496, 7.779, 1.31], [10.605, 2.516, 5.347], [8.386, 0.633, 5.499], [6.859, 2.53, 8.882], [3.615, 9.388, 2.316], [3.71, 10.269, 7.155], [3.625, 4.626, 2.267], [8.654, 0.8, 0.16], [5.067, 2.133, 3.128], [5.998, 0.157, 8.866], [3.601, 7.106, 0.998], [6.589, 8.412, 9.433], [0.948, 8.421, 7.205], [6.932, 5.824, 9.976], [9.387, 8.912, 0.514], [5.118, 8.01, 6.447], [3.865, 2.451, 8.289], [2.183, 8.107, 4.661], [0.227, 10.505, 5.324], [8.991, 8.847, 6.015], [2.37, 2.503, 5.792], [3.293, 0.175, 4.535], [9.551, 9.217, 8.706], [2.894, 6.032, 6.655], [8.037, 6.362, 7.267], [10.813, 5.607, 7.085], [8.127, 3.486, 0.257], [8.693, 10.191, 3.225], [9.455, 6.346, 1.825], [7.789, 3.326, 6.385], [2.197, 3.221, 0.371], [1.485, 3.675, 8.422], [6.266, 0.076, 1.582], [7.569, 7.934, 4.017], [9.212, 5.047, 4.779], [0.981, 8.806, 2.13], [1.99, 2.558, 2.951], [9.061, 0.971, 8.198], [1.114, 9.042, 10.417], [4.547, 4.26, 5.099], [3.138, 0.37, 9.847], [1.35, 6.186, 2.055], [7.685, 2.551, 3.286], [6.758, 10.126, 6.793], [4.004, 5.262, 10.08], [1.209, 6.081, 10.36], [9.527, 6.258, 10.167], [4.422, 7.02, 3.881], [3.419, 0.792, 1.504], [6.719, 5.109, 2.031], [5.263, 5.192, 7.591], [0.033, 0.75, 2.914], [6.637, 5.743, 4.872], [10.727, 2.849, 10.378], [0.712, 0.044, 8.367], [10.5, 7.366, 4.55], [3.987, 8.46, 9.238], [5.809, 1.699, 5.973]], "Sn": [[0.502, 2.289, 1.417], [4.884, 1.495, 9.685], [8.847, 2.291, 9.742], [2.695, 7.639, 2.738], [8.586, 6.854, 5.402], [6.232, 6.728, 3.03], [7.304, 1.176, 7.207], [10.433, 9.924, 7.076], [8.111, 5.453, 0.62], [4.683, 0.094, 2.913], [9.772, 3.949, 6.378], [7.536, 9.854, 4.932], [4.839, 6.11, 5.869], [1.117, 6.808, 5.943], [3.741, 2.732, 1.705], [2.64, 5.356, 0.582], [5.422, 9.316, 8.079]]}}, "structure_relaxed_by_dft": {"cubic_cell_side_angstrom": 10.944, "positions_angstrom": {"In": [[2.707, 4.02, 4.312], [1.337, 1.2, 4.575], [7.096, 4.55, 8.173], [10.614, 9.353, 3.618], [6.377, 3.365, 4.663], [10.226, 10.38, 10.29], [5.173, 7.076, 10.45], [7.039, 2.064, 1.415], [7.658, 9.533, 1.396], [9.342, 1.604, 3.887], [10.93, 7.413, 0.57], [10.605, 5.314, 3.203], [2.219, 9.396, 8.603], [2.292, 10.144, 0.778], [3.875, 1.33, 6.42], [1.577, 1.826, 9.355], [8.366, 7.527, 8.947], [10.933, 4.899, 9.19], [3.339, 4.555, 8.195], [3.847, 9.204, 5.26]], "O": [[5.247, 2.591, 0.316], [10.221, 3.409, 2.411], [0.796, 0.662, 0.256], [9.242, 3.875, 8.397], [5.647, 9.871, 4.195], [1.166, 5.246, 4.647], [6.477, 7.761, 1.305], [10.586, 2.483, 5.345], [8.392, 0.614, 5.499], [6.868, 2.501, 8.865], [3.619, 9.371, 2.307], [3.701, 10.251, 7.147], [3.638, 4.637, 2.263], [8.646, 0.784, 0.154], [5.064, 2.133, 3.126], [5.988, 0.131, 8.895], [3.591, 7.104, 0.988], [6.583, 8.394, 9.427], [0.91, 8.43, 7.185], [6.911, 5.798, 9.967], [9.369, 8.886, 0.518], [5.134, 8.004, 6.431], [3.857, 2.439, 8.295], [2.166, 8.101, 4.652], [0.223, 10.494, 5.31], [8.958, 8.825, 6.022], [2.366, 2.517, 5.787], [3.284, 0.181, 4.519], [9.527, 9.214, 8.696], [2.89, 6.053, 6.656], [8.012, 6.353, 7.257], [10.782, 5.613, 7.073], [8.116, 3.47, 0.253], [8.673, 10.181, 3.218], [9.426, 6.333, 1.828], [7.785, 3.309, 6.368], [2.193, 3.219, 0.362], [1.471, 3.664, 8.389], [6.253, 0.083, 1.569], [7.555, 7.916, 4.005], [9.187, 5.026, 4.767], [0.986, 8.787, 2.114], [1.989, 2.561, 2.943], [9.075, 0.958, 8.153], [1.104, 9.017, 10.383], [4.537, 4.253, 5.102], [3.126, 0.343, 9.831], [1.345, 6.16, 2.057], [7.674, 2.541, 3.287], [6.731, 10.13, 6.782], [3.999, 5.248, 10.059], [1.213, 6.076, 10.332], [9.515, 6.241, 10.147], [4.403, 7.007, 3.878], [3.419, 0.796, 1.488], [6.709, 5.079, 2.04], [5.257, 5.179, 7.585], [0.044, 0.74, 2.897], [6.626, 5.73, 4.869], [10.712, 2.847, 10.366], [0.726, 0.064, 8.332], [10.472, 7.353, 4.536], [3.969, 8.421, 9.208], [5.795, 1.714, 5.963]], "Sn": [[0.509, 2.281, 1.417], [4.861, 1.466, 9.692], [8.845, 2.275, 9.719], [2.685, 7.628, 2.732], [8.575, 6.838, 5.395], [6.213, 6.709, 3.022], [7.301, 1.19, 7.181], [10.372, 9.97, 7.065], [8.094, 5.432, 0.621], [4.676, 0.095, 2.902], [9.768, 3.934, 6.363], [7.517, 9.824, 4.929], [4.834, 6.106, 5.87], [1.106, 6.815, 5.943], [3.736, 2.739, 1.709], [2.637, 5.35, 0.578], [5.414, 9.294, 8.073]]}}, "run_times": ["melt and quench on the learned potential PET-MAD-S 1.6, 6 runs (101 atoms): 7,774 to 11,897 s each on 4 vCPUs (Intel Xeon).", "r²SCAN+rVV10 relaxation in VASP, 6 runs (101 atoms): 590 to 2,194 s each on 16 vCPUs (Intel Xeon).", "r²SCAN response to a field in VASP, 4 runs (101 atoms): 1,513 to 2,432 s each on 16 vCPUs (AMD EPYC, Intel Xeon).", "r²SCAN+rVV10 force constants in VASP, 4 runs (101 atoms): 945 to 1,874 s each on 16 vCPUs (AMD EPYC, Intel Xeon).", "r²SCAN+rVV10 elastic constants in VASP, 6 runs (101 atoms): 1,116 to 2,085 s each on 16 vCPUs (AMD EPYC, Intel Xeon).", "HSE06 levels in VASP, 4 runs (101 atoms): 258 to 405 s each on 16 vCPUs (AMD EPYC, Intel Xeon).", "r²SCAN optical spectrum in VASP, 4 runs (101 atoms): 1,442 to 2,340 s each on 16 vCPUs (AMD EPYC, Intel Xeon)."]}